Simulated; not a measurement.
{"formula": "Sm2Bi2Ti3O12", "space_group": "I4/mmm", "property": "Bader charges", "method": {"name": "r²SCAN, with Bader's analysis of the density", "program": "our DFT code", "known_error": "In our tests on ten compounds of lanthanides with 4f in the core, our DFT code's charge on the lanthanide was 0.03 to 0.08 e higher than VASP's, and no other element's differed by more."}, "notes": ["Sites are numbered by element in the order of the structure's list, and are given only where an element's atoms differ by 0.05 e or more.", "A Bader charge is not an oxidation state: in a salt it's usually smaller, and in an alloy it also counts how the atoms share the space.", "Our own script averages the atoms' charges, and gives any maximum of the density on a bond between two like atoms of a non-metal or metalloid to those atoms.", "The values leave out spin–orbit coupling.", "The remaining notes are on the crystal's structure and ground state.", "Sm is calculated as trivalent, with its 4f electrons held in the core, so their moment and levels are left out. Its PAW file is pslibrary's, regenerated with an added f projector that was set by agreement with VASP.", "Sm's empty 4f level may really lie below the conduction band, and narrow the gap.", "The gap in r²SCAN is usually too narrow, unless a real 4f level lies inside it.", "The ground state's values with spin–orbit coupling are our DFT code's without it, plus the changes that VASP finds in r²SCAN, since our DFT code can't add it with our PAW files that hold 4f electrons in the core."], "values": {"mean_charges_e": {"Sm": 2.23, "Bi": 1.98, "Ti": 2.33, "O": -1.28}, "charges_of_unlike_sites_e": {"O1": -1.33, "O2": -1.22, "O3": -1.36, "O4": -1.21, "O5": -1.3}, "mean_basin_volumes_Å3": {"Sm": 15.0, "Bi": 18.6, "Ti": 6.7, "O": 12.3}}, "structure": {"cell": {"a": 3.793, "c": 32.663}, "sites": [["Sm", "4e", 0, 0, 0.4343], ["Bi", "4e", 0, 0, 0.289], ["Ti", "2a", 0, 0, 0], ["Ti", "4e", 0, 0, 0.1271], ["O", "4c", 0, 0.5, 0], ["O", "4d", 0, 0.5, 0.25], ["O", "4e", 0, 0, 0.0587], ["O", "4e", 0, 0, 0.1815], ["O", "8g", 0, 0.5, 0.1136]], "relaxed_in": "r²SCAN", "starting_structure": "a calculated one from the Materials Project"}, "ground_state": {"method": "r²SCAN", "program": "our DFT code", "energy_above_hull_meV_per_atom": 35, "magnetic_order_without_4f_moments": "none"}, "run_times": {"this_property": ["Our DFT code, r²SCAN single point with Bader charges (19 atoms, 200 k-points): 27 s on 4 vCPUs (AMD EPYC)."]}}